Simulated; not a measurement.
{"formula": "CaPt4Sn2", "space_group": "P4_2/mnm", "property": "optical response and colour of a metal", "method": {"name": "r²SCAN", "program": "dft", "known_error": "In our tests on 21 metals, its reflectance near 633 nm missed the measured one by 4 percentage points in the median, but by 19 to 28 in copper, TiN and AuAl₂, and in an earlier test by 38 in VN."}, "notes": ["The spectrum is that of independent particles, without local fields or spin–orbit coupling. The free electrons' damping isn't calculated, but taken as 0.1 eV. The transitions between bands are smeared by 0.1 eV, and their lifetimes, which would smooth peaks and dips, are left out.", "A reflectance is a flat surface's at normal incidence, and the colour is that of its mirror reflection in daylight. They and ε are means over polarisations. The film is free-standing and has that mean ε, and the sunlight is AM1.5G. The sphere is far smaller than the wavelength, and a value for a range is a mean over photon energy.", "The lowest plasmon is taken as the first energy at which ε₁ rises through zero with an ε₂ under 2, or under 5 if that zero is sharp. The strongest peak of energy loss can lie far higher. Over 8 eV ε₁ often grazes zero, so the plasmon can be many eV wide, and another zero could have counted. Its energy hasn't been tested against measurement."], "values": {"unscreened_plasma_energy_of_free_electrons_eV": 3.9, "least_unscreened_plasma_energy_over_polarisations_eV": 3.09, "polarisation_of_plasmon_and_onset": "along c", "lowest_plasmon_eV": 12.65, "interband_onset_eV": null, "reflectance_percent": {"450 nm": 51, "550 nm": 55, "633 nm": 59, "650 nm": 59}, "permittivity_at_633_nm": {"ε1": -4.2, "ε2": 20}, "interband_ε2": {"0.5 eV": 52, "0.75 eV": 45, "1 eV": 29, "1.25 eV": 23, "1.5 eV": 23, "2 eV": 18, "3 eV": 11, "5 eV": 6.8}, "plasmonic_quality_−ε1/ε2_at_633_nm": 0.21, "colour_CIELAB": {"L*": 79, "a*": 1, "b*": 4, "C*": 4}, "sunlight_absorbed_by_an_opaque_piece_percent": 42, "daylight_through_a_10_nm_film_percent": 26, "width_of_hyperbolic_range_eV": 0.0, "absorption_of_a_small_sphere_in_water_um2_per_um3": {"400 to 700 nm": 18, "700 to 1350 nm": 5.2}, "mean_interband_ε2_from_800_to_2500_nm": 33}, "structure": {"cell": {"a": 8.023, "c": 4.23}, "sites": [["Ca", "2a", 0, 0, 0], ["Pt", "8i", 0.1597, 0.5849, 0], ["Sn", "4f", 0.2779, 0.2779, 0]], "relaxed_in": "r²SCAN", "starting_structure": "a guess, made by putting other elements into a known structure and scaling its cell"}, "ground_state": {"method": "r²SCAN", "program": "dft", "energy_above_hull_meV_per_atom": 165, "magnetic_order": "none"}, "notes_on_the_results": {"notes": ["The free electrons' plasma energy is 3.90 eV (3.1 across c and 5.1 along c). The plasmon is given for light polarised along c, where the crystal conducts best. That polarisation's ε₁ first rises through zero at 4.53 eV, but with an ε₂ of 5.5 that is too damped to count as a plasmon. The lowest zero that is sharp, or has little loss, is the plasmon at 12.65 eV.", "For light polarised along c, the ε₂ of the transitions between bands is already over 1 at 0.3 eV, the lowest energy that is looked at, so no onset is given. A clear window, in which it stays under 1 just above the plasmon, is looked for only where the plasmon lies under 5 eV.", "At 633 nm, by axis, ε is −0.62 + 21i across c and −11 + 18i along c. Depending on the polarisation, it reflects 55% across c and 67% along c, a contrast of 12 points.", "The absorption of a small sphere of it in water has no strong, clear peak between 0.5 and 5 eV, but rises to 58 μm² per μm³ by 5 eV. The sphere's plasmon needs ε₁ near −3.5 and a small ε₂.", "From 1.09 eV to 1.90 eV, ε₁ is negative for one polarisation and positive for another, and that is the widest of several such stretches. But to count as hyperbolic it has to be larger in size than ε₂ in both, and no such range is 0.05 eV wide. Within that stretch it comes nearest at 1.40 eV, where ε is 6.4 + 22i across c and −16 + 29i along c.", "The remaining notes are on the crystal's structure and ground state.", "Another structure of this formula, one built by analogy with a form of CaNi₄Sn₂, in space group I4/mcm, lies 54 meV per atom below the crystal."]}, "run_times": {"this_property": ["r²SCAN single point with independent-particle optics (14 atoms, 216 k-points, 242 bands, k·p interpolation between the k-points): 6.8 min on 4 vCPUs (Intel Xeon)."]}}